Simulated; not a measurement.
{"formula": "Mg2MnPd6", "space_group": "P4_2/mnm", "property": "plasma frequency and Fermi velocity", "method": {"name": "r²SCAN", "program": "The DFT code and BoltzTraP2 26.3.1", "known_error": "In our tests on 28 metals, its plasma frequencies missed the measured ones by 13% in the median and were mostly too high, most of all in the magnets Fe and FeSn, at 1.7 and 2.6 times the measured."}, "notes": ["BoltzTraP2 interpolated the bands from 3447 irreducible k-points. The sums over the Fermi surface are at 300 K, without spin–orbit coupling. The plasma frequency is Drude's, unscreened. All electrons are taken to have one mean free path λ, which isn't calculated. Correlations that make electrons heavier are left out.", "These are the figures of the magnetic order that is given, and can change much with that order.", "The remaining notes are on the crystal's structure and ground state.", "r²SCAN can give a metal moments that are too large, or that the real one lacks, and can choose the wrong order."], "caution": "The crystal's structure or ground state is in some doubt; see the notes after the results.", "values": {"plasma_frequency_eV": 4.79, "rms_fermi_velocity_1e5_m_per_s": 6.17, "resistivity_times_mean_free_path_1e-16_ohm_m2": 14.5, "lowest_plasma_frequency_eV": 3.94, "highest_plasma_frequency_eV": 5.16, "resistivity_times_mean_free_path_along_best_axis_1e-16_ohm_m2": 13.1, "resistivity_times_mean_free_path_along_worst_axis_1e-16_ohm_m2": 18.5, "spin_polarisation_of_current_percent": 2}, "structure": {"cell": {"a": 8.151, "c": 4.104}, "sites": [["Mg", "4f", 0.3072, 0.3072, 0], ["Mn", "2a", 0, 0, 0], ["Pd", "4g", 0.3606, 0.6394, 0], ["Pd", "8i", 0.0197, 0.6706, 0]], "relaxed_in": "r²SCAN", "starting_structure": "a calculated one from the Alexandria database"}, "ground_state": {"method": "r²SCAN", "program": "dft", "energy_above_hull_meV_per_atom": 20, "magnetic_order": "ferromagnetic", "kind_of_order_is_decided_in_this_method": false}, "notes_on_the_results": {"notes": ["The plasma frequency is 5.16 eV in the ab plane and 3.94 along c, with a root mean square of 4.79.", "The resistivity times λ is 13.1 × 10⁻¹⁶ Ω m² in the ab plane and 18.5 along c, with a harmonic mean of 14.5.", "The mean plasma frequency is 3.42 eV for the majority spin and 3.35 eV for the minority spin, which add in squares. In these sums the two spins have 0.16 and 0.18 states per eV and atom, with root-mean-square velocities of 6.42 and 5.94 × 10⁵ m/s. With one relaxation time, the current's spin polarisation is 2%, in favour of the majority spin.", "The remaining notes are on the crystal's structure and ground state.", "The magnetic order is undecided, since the lowest states are too close to rank with confidence."]}, "run_times": {"this_property": ["r²SCAN single point with band energies, 33 runs (18 atoms, 350 k-points, spin-polarised): from 23 s (bands at 42 k-points) to 3.5 min (bands at 260 k-points) on 16 vCPUs, summing to 43 min.", "BoltzTraP2, band interpolation and Boltzmann transport, 5 runs (18 atoms): from 9 s (14 bands, 90 irreducible k-points) to 20 s (15 bands, 1,296 irreducible k-points) on 4 vCPUs (AMD EPYC), summing to 60 s.", "BoltzTraP2, band interpolation and Boltzmann transport (18 atoms, 16 bands, 3,447 irreducible k-points): 95 s on 32 vCPUs (AMD EPYC).", "Together these used 12 vCPU-hours."]}}